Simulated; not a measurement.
{"formula": "MgRuIrSi", "space_group": "F-43m", "property": "Bader charges", "method": {"name": "r²SCAN, with Bader's analysis of the density", "program": "our DFT code", "known_error": "In our tests on over 100 crystals, our DFT code's and VASP's mean charges of an element differed by 0.01 e in the median, and by about 0.3 e at most, in perchlorates, where our DFT code's match a calculation with all the electrons."}, "notes": ["A Bader charge is not an oxidation state: in a salt it's usually smaller, and in an alloy it also counts how the atoms share the space.", "Our own script averages the atoms' charges, and gives any maximum of the density on a bond between two like atoms of a non-metal or metalloid to those atoms.", "Electrons between the atoms, as in an electride, count as an atom's unless the density has a maximum there.", "The values leave out spin–orbit coupling."], "structure": {"cell": {"a": 5.955}, "sites": [["Mg", "4a", 0, 0, 0], ["Ru", "4c", 0.25, 0.25, 0.25], ["Ir", "4d", 0.75, 0.75, 0.75], ["Si", "4b", 0.5, 0.5, 0.5]], "relaxed_in": "r²SCAN", "starting_structure": "a calculated one from the Alexandria database"}, "values": {"mean_charges_e": {"Mg": 1.62, "Ru": -0.79, "Ir": -1.58, "Si": 0.75}, "mean_basin_volumes_Å3": {"Mg": 4.4, "Ru": 17.2, "Ir": 20.6, "Si": 10.6}}, "ground_state": {"method": "r²SCAN", "program": "our DFT code", "energy_above_hull_meV_per_atom": 21, "magnetic_order": "none"}, "run_times": {"this_property": ["Our DFT code, r²SCAN single point with Bader charges (4 atoms, 16×16×16 k-mesh): 12 s on 4 vCPUs (AMD EPYC)."]}}